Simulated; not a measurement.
{"formula": "SiC", "space_group": "P6_3mc", "property": "a dopant's or impurity's charge states, levels and formation energy", "of": {"defect": "As on Si's site", "site": ["Si", "2a", 0, 0, 0]}, "series": ["Guests on Si's site in SiC (P6_3mc)", "As on Si's site in different crystals"], "results": {"r²SCAN": {"method": {"name": "r²SCAN supercell at one k-point, searched from several starting structures in PBEsol, corrected for its size, and set against HSE06's band edges, with the energies of the states that are stable or nearly so from a larger supercell of 184 atoms", "program": "VASP 6.6.1 for the supercells and the alignment of the band edges, and our DFT code for the host's permittivities, gap in HSE06 and competing phases, with our own scripts for the search, the relaxations and the size correction", "known_error": "As it's run here, 16 levels of single donors were 0.12 eV from measured ones on average, or 39% of their mean depth. It gave no value for 4 more, which may be the harder ones. The tests of the method as it's run here weren't blind: the calculation, and our rules for which values count, were refined after results on those cases had been seen, though nothing was fitted to them. With earlier builds and no larger supercell, a blind test missed our pass mark on 20 donors, whose depths were 0.15 eV from measured ones on average (75% of the mean depth). Formation energies were checked only for 8 interstitial 3d metals in Si, and were 0.43 eV (16%) from measured ones on average, and mostly too low.", "formation_energies": "They are VASP's, all shifted by under 0.01 eV, which is our DFT code's difference from it on single points at a charge of +1, each with its own elements. That is because VASP's PAW files here are lighter."}, "values": {"host_band_gap_in_HSE06_eV": 3.14, "stable_charges": [1, 0], "transition_levels": [{"charges": "+1/0", "rests_on": "a hydrogen-like model with r²SCAN's band mass", "above_valence_band_eV": 3.09, "below_conduction_band_eV": 0.05, "kind": "shallow donor"}], "formation_energy_with_fermi_level_at_valence_band_top_eV": {"+1": 0.15, "0": 3.24}, "formation_energy_with_fermi_level_in_mid_gap_eV": 1.72, "growth_for_these_energies": {"favours_the_defect": "most", "chemical_potentials_from_elements_at_0_K_eV": {"As": 0.0, "Si": -0.59}, "in_equilibrium_with": ["elemental As", "elemental C"]}}, "bader_charges": {"method": "Bader's partition of r²SCAN's density in our DFT code, on VASP's structures and spins, in units of e. They are usually much smaller than formal charges.", "by_the_cell's_charge": {"+1": {"guest": 1.41, "atom_that_it_replaces": 2.9, "nearest_neighbours": [{"element": "C", "count": 4, "mean_charge": -2.37, "in_the_perfect_crystal": -2.89}]}}}, "second_code": {"method": "Our DFT code repeated the stable states in r²SCAN as single points on VASP's structures and spins, with its own PAW files and its own energies of the elements. It then searched each for a lower electronic state, with the spin free and the atoms held. The structures, the band edges, any change in a larger supercell and any hydrogen-like estimate are taken from the first calculation, so those aren't checked.", "formation_energy_from_the_elements_in_mid_gap": {"VASP_eV": 2.3, "dft_eV": 2.31, "difference_as_percent": 0.1}, "search_by_charge": {"+1": "It found no state more than 0.05 eV lower."}}}, "HSE06": {"method": {"name": "HSE06 supercell at one k-point, with the atoms relaxed from where r²SCAN left them after a search in PBEsol, and corrected for its size, with r²SCAN's changes of energy in a larger supercell of 184 atoms", "program": "Our DFT code, after the semilocal runs in VASP 6.6.1, with our own scripts for the search, the relaxations and the size correction", "known_error": "As it's run here, 19 levels of single donors were 0.10 eV from measured ones on average, or 32% of their mean depth. It gave no value for 1 more, which may be the harder ones. The tests of the method as it's run here weren't blind: the calculation, and our rules for which values count, were refined after results on those cases had been seen, though nothing was fitted to them. With an earlier build of VASP, no larger supercell and the atoms held, a blind test missed our pass mark on 20 donors, whose depths were 0.13 eV from measured ones on average (59% of the mean depth)."}, "values": {"host_band_gap_eV": 3.14, "stable_charges": [1, 0], "transition_levels": [{"charges": "+1/0", "rests_on": "a hydrogen-like model with r²SCAN's band mass", "above_valence_band_eV": 3.09, "below_conduction_band_eV": 0.05, "kind": "shallow donor"}]}}, "DD-RSH-CAM": {"method": {"name": "DD-RSH-CAM supercell at one k-point, with the atoms relaxed from where r²SCAN left them after a search in PBEsol, and corrected for its size, with r²SCAN's changes of energy in a larger supercell of 184 atoms", "program": "Our DFT code, after the semilocal runs in VASP 6.6.1, with our own scripts for the search, the relaxations and the size correction", "known_error": "As it's run here, 20 levels of single donors were 0.15 eV from measured ones on average, or 50% of their mean depth, and mostly too deep. The tests of the method as it's run here weren't blind: the calculation, and our rules for which values count, were refined after results on those cases had been seen, though nothing was fitted to them. With an earlier build of VASP, no larger supercell and the atoms held, a blind test missed our pass mark on 17 donors, whose depths were 0.19 eV from measured ones on average (79% of the mean depth)."}, "values": {"host_band_gap_eV": 3.34, "stable_charges": [1, 0], "transition_levels": [{"charges": "+1/0", "rests_on": "a hydrogen-like model with r²SCAN's band mass", "above_valence_band_eV": 3.29, "below_conduction_band_eV": 0.05, "kind": "shallow donor"}]}}}, "agreement": "The functionals r²SCAN, HSE06 and DD-RSH-CAM agree that this defect can turn positive (a donor level), and that it is stable at a charge of +1 and 0. A level counts here however deep it is, and needn't dope the crystal. The one level that can be compared is (+1/0): r²SCAN, HSE06 and DD-RSH-CAM make it shallow by the same hydrogen-like model, and differ by 1% of the gap. These results aren't independent: the hybrids start from r²SCAN's structures and spins, or from each other's, and try no other charge, and r²SCAN takes HSE06's band edges.", "formation_energy_from_the_elements_in_mid_gap": {"about": "The guest comes from its element at 0 K, and any atom that it replaces returns to its own, so no compound limits their chemical potentials. The Fermi level is in the middle of HSE06's gap, and each method has its own lowest charge there. The elements have r²SCAN's structures and magnetic orders in each method, but for weak moments and moves worth under 0.05 eV, and any change that r²SCAN found in a larger supercell is added in each. Unless it's noted otherwise, the r²SCAN and rev-vdW-DF2 values are VASP's, shifted by our DFT code's difference from it on single points in r²SCAN. The HSE06 value comes from the same code and supercells as its levels, with no dispersion forces. The rev-vdW-DF2 value comes from single points in VASP on r²SCAN's structures and spins, at each charge within 0.5 eV of the lowest in r²SCAN. HSE06's and rev-vdW-DF2's formation energies haven't been checked against measurements.", "r²SCAN": {"program": "VASP, shifted towards our DFT code", "charge": 1, "energy_eV": 2.31}, "HSE06": {"program": "our DFT code", "charge": 1, "energy_eV": 2.26, "by_charge_with_fermi_level_at_valence_band_top_eV": {"+1": 0.69}}, "rev-vdW-DF2": {"program": "VASP, shifted towards our DFT code", "charge": 1, "energy_eV": 2.38}, "agreement": {"on_the_sign": "they agree", "spread_eV": 0.12, "spread_as_percent_of_the_mean_size": 5}}, "explaining_quantities": {"about": "These are for the first supercell, and the charges that came out stable, except those whose energy is only an estimate. Each functional relaxes from the last one's structure, and stops once it's predicted to gain under 8 meV more (16 in r²SCAN, after its first step), so distances may be a few hundredths of an Å off its own minimum, or still the last one's. One k-point can split bonds that should be equal, by as much as 6% for a soft centre in a narrow gap, and so a splitting of that size doesn't show a real distortion. A guest's move off its site may be false too. Orbitals are Kohn–Sham ones at the supercell's one k-point, which misses the band edges, and count from that functional's own valence-band top with no correction for the cell's charge, so they aren't transition levels. The nearest atoms needn't all be bonded.", "host_band_edges_on_r²SCAN's_structure_with_the_mean_potentials_aligned": {"r²SCAN": {"valence_band_top_eV": 0.0, "conduction_band_bottom_eV": 2.61}, "HSE06": {"valence_band_top_eV": -0.48, "conduction_band_bottom_eV": 2.66}}, "host_static_permittivity_in_r²SCAN_principal_values": [9.8, 9.8, 10.4], "r²SCAN": {"moments_and_shares": "within VASP's atomic spheres", "nearest_atoms_of_the_replaced_atom_Å": {"C": [1.88, 1.88, 1.88, 1.89]}, "by_charge": {"+1": {"no_atom_moved_in_this_functional": true, "nearest_atoms_Å": {"C": [1.92, 1.92, 1.93, 1.93]}, "guest_off_its_site_Å": 0.01, "largest_move_of_a_host_atom_Å": 0.04, "the_cell's_moment_μB": 0, "highest_filled_orbital": {"eV": -0.2, "percent_on_the_guest": 0}, "lowest_empty_orbital": {"eV": 2.89, "percent_on_the_guest": 8}}}}, "HSE06": {"moments_and_shares": "Hirshfeld's and Voronoi's, in our DFT code", "nearest_atoms_of_the_replaced_atom_Å": {"C": [1.88, 1.88, 1.88, 1.89]}, "by_charge": {"+1": {"nearest_atoms_Å": {"C": [1.91, 1.91, 1.92, 1.92]}, "guest_off_its_site_Å": 0.01, "largest_move_of_a_host_atom_Å": 0.04, "the_cell's_moment_μB": 0, "highest_filled_orbital": {"eV": -0.21, "percent_on_the_guest": 0}, "lowest_empty_orbital": {"eV": 3.44, "percent_on_the_guest": 2}}}}, "DD-RSH-CAM": {"moments_and_shares": "Hirshfeld's and Voronoi's, in our DFT code", "nearest_atoms_of_the_replaced_atom_Å": {"C": [1.88, 1.88, 1.88, 1.89]}, "by_charge": {"+1": {"no_atom_moved_in_this_functional": true, "nearest_atoms_Å": {"C": [1.92, 1.92, 1.93, 1.93]}, "guest_off_its_site_Å": 0.01, "largest_move_of_a_host_atom_Å": 0.04, "the_cell's_moment_μB": 0, "highest_filled_orbital": {"eV": -0.22, "percent_on_the_guest": 0}, "lowest_empty_orbital": {"eV": 3.65, "percent_on_the_guest": 2}}}}}, "structure": {"host": {"relaxed_in": "r²SCAN", "relaxed_by": "our DFT code", "cell": {"a": 3.078, "c": 10.077}, "sites": [["Si", "2a", 0, 0, 0], ["Si", "2b", "1/3", "2/3", 0.2501], ["C", "2a", 0, 0, 0.1874], ["C", "2b", "1/3", "2/3", 0.4381]], "starting_structure": "a calculated one from the Alexandria database"}, "defect_in_r²SCAN": {"supercell_vectors_Å": [[0.0, 0.0, 10.077], [9.233, 5.331, 0.0], [0.0, 10.662, 0.0]], "the_16_nearest_atoms_from_the_guest_by_charge_Å": {"+1": [["C", -1.57, 0.91, -0.64], ["C", 0.0, -1.81, -0.64], ["C", 1.57, 0.91, -0.64], ["C", 0.0, 0.0, 1.93], ["Si", 1.56, -2.68, 0.0], ["Si", -3.1, -0.01, 0.0], ["Si", 1.54, 2.69, 0.0], ["Si", -1.54, 2.69, 0.0], ["Si", 3.11, -0.01, 0.0], ["Si", -1.56, -2.68, 0.0], ["Si", 0.0, 1.8, 2.53], ["Si", 1.56, -0.9, 2.53], ["Si", -1.56, -0.9, 2.53], ["Si", 1.55, 0.89, -2.55], ["Si", -1.55, 0.89, -2.55], ["Si", 0.0, -1.79, -2.55]]}}}, "notes": {"on all the methods": ["Charges from +1 to −1 were calculated, in a supercell of 96 atoms whose images lie 10.1 Å apart. There, at one mean-value k-point, away from Γ, VASP relaxed 28 defect structures with PBEsol, and then, with r²SCAN, the best at each charge that the defect held. A relaxation stops, often at its first step in the second functional, once it is predicted to gain under 4 meV more in the first or 8 meV in the second (16 after its first step), and that gain is counted. One that runs out of steps may have up to 50 meV left. The size correction (after Kumagai and Oba) uses a static permittivity of 9.8 to 10.4 by axis. Of the structures in PBEsol, 4 began from random distortions on the reported site, at a charge of +1. Where PBEsol left other forms near the best there, the lowest few were relaxed in r²SCAN too. Last, two in PBEsol began from the best structure of a nearby charge. That stage found no clearly lower state that is counted. Each of two sites of Si had its own search through the charges. The numbers here are for the site Si1, on which the defect costs least in r²SCAN, to within 0.05 eV, at a charge of +1.", "At a charge of −1 the extra electrons spread widely from each of the search's usual starting structures that settled in PBEsol, whose conduction band lies too low. So four distorted starting structures were relaxed again at a k-point where that band lies 0.77 eV higher. The lowest structure that kept those electrons localised was relaxed in r²SCAN at the usual k-point, and kept them there too.", "The levels on the other site are only for information, and are from r²SCAN's energies in the first supercell, counted from HSE06's valence-band top. On Si2 it costs as much in mid-gap, and has (+1/0) shallow, about 0.048 eV from the conduction-band bottom by a hydrogen-like model.", "Only the nearest neighbours are listed, so longer bonds may be left out.", "An element's sites are numbered in the order in which the structure lists them.", "Every value leaves out spin–orbit coupling, which in r²SCAN hardly changes the host's gap.", "The host was relaxed with its symmetry kept. On a coarser k-mesh that both codes took, VASP's gap with the supercell's PAW files differs from our DFT code's in HSE06 by +0.004 eV (+0.1%), and in DD-RSH-CAM by +0.027 eV (+0.8%).", "DD-RSH-CAM's share of exact exchange comes from the electronic permittivity in r²SCAN, and wasn't made self-consistent. Fitted to the screening in the random-phase approximation on r²SCAN's bands, its inverse range is 1.45 Å⁻¹.", "The search can still miss a lower structure. In 91 settled defects of a random sample, twelve further random starting structures at each charge that they held lowered the least energy at some Fermi level by over 0.1 eV in 11, in r²SCAN's first supercell. The median of those falls was 0.4 eV (17% of the gap), and the largest 1.9 eV. Counting unstable charges too, 27 of 424 states fell by over 0.1 eV. This record's values include no such further random structures.", "To scale any error here, 0.1 eV is 3.2% of this crystal's gap in HSE06. The tests and other runs of ours that the methods' notes cite mostly used earlier builds of the programs."], "on r²SCAN": ["Aligned by the mean electrostatic potential, HSE06's valence-band top lies 0.48 eV below r²SCAN's, and its conduction-band bottom 0.05 eV above r²SCAN's, whose gap is 2.61 eV with the supercell's settings. Unless it is said below, a deep level stays put while those edges move, so its depth changes by that edge's shift.", "With r²SCAN, VASP also relaxed the states that are stable or nearly so in a larger supercell, of 184 atoms whose images lie 13.0 Å apart, and corrected them likewise. That changed their energies by −0.01 eV at +1. The results include those changes, while the structures are the first cell's. Any other charge takes the change of the nearest one that was repeated. Counting from the valence-band top, the first cell alone gave (+1/0) shallow, about 0.048 eV from the conduction-band bottom by a hydrogen-like model.", "The level (+1/0) is shallow: no deeper state of its electron was found by a search that began in PBEsol, and a hydrogen-like model with a calculated band mass of 0.35 free-electron masses binds it by roughly 0.048 eV.", "At a charge of +1, it has 4 C at 1.93 Å, where Si had 4 C at 1.88 Å.", "With the Fermi level at the valence-band top, the formation energy is 7.22 eV at a charge of −1. By these runs that charge is never stable, and in a larger cell the defect may not keep it.", "HSE06 often makes so wide a gap too narrow, by a few tenths of an eV or, in the widest, by over 2 eV, so levels may lie further from one edge or both than is given, and one just inside the true gap may be missed. The edges' error also passes into the formation energies of charged states, and of those with a shallow or localised carrier.", "The chemical potentials rest on energies at 0 K in r²SCAN, by our DFT code, of the elements, the host and any competing phases, each relaxed within its symmetry and searched for lower magnetic states in small cells. Those phases were picked from lists of known and predicted crystals by earlier calculations and learned potentials' estimates, so one may have been missed. Unmeasured cells that seem to be only the host with a little of the guest weren't counted."], "on HSE06": ["Our DFT code then relaxed the perfect cell and three of the defect's structures in HSE06, on the same lattice. The perfect cell's atoms hardly moved. The valence-band top and the gap of 3.14 eV are HSE06's by our DFT code for the crystal's own cell, whose atoms were relaxed likewise, but on a k-mesh and with its symmetry kept. That hardly changed the gap.", "At each structure's end our DFT code searched for a lower electronic state, with the net spin free. The atoms were held in that search, so it can miss a state that is lower only once they have moved. For the states that count it found none more than 0.03 eV lower.", "With r²SCAN, VASP also relaxed the states that are stable or nearly so in a larger supercell, of 184 atoms whose images lie 13.0 Å apart, and corrected them likewise. That changed their energies by −0.01 eV at +1. HSE06 wasn't run in that cell, and its energies at those charges are given the same changes. Any other charge takes the change of the nearest one that was repeated.", "As the Fermi level rises through the gap, the defect's charge goes from +1 to 0. (+1/0) is shallow: no deeper state of its electron was found, and a hydrogen-like model with a calculated band mass of 0.35 free-electron masses binds it by roughly 0.048 eV. No negative state was found to be stable in the gap (though the crossing (+1/−1) lies only 0.38 eV inside the conduction band).", "Counting from the valence-band top, the study from r²SCAN's energies, in the same gap, has (+1/0) shallow, about 0.048 eV from the conduction-band bottom by a hydrogen-like model.", "At a charge of +1, it has 4 C at 1.92 Å, where Si had 4 C at 1.88 Å.", "In HSE06 some of the charge is in a band at a charge of 0, so that state is left out.", "The defect's own relaxation in HSE06 gained 0.00 eV at +1 and 0.01 eV at −1.", "These further numbers aren't settled. A state at a charge of 0 isn't counted, since some of the charge is in a band. If it is counted, then by HSE06's own states, at +1, 0 and −1, (+1/0) lies 0.02 eV inside the conduction band. The energy of so spread an electron depends on the cell. At its one k-point, the perfect crystal's lowest empty level lies 0.40 eV above the conduction-band bottom, and the electron gains up to 0.13 eV by exchange with itself.", "A shallow level's depth isn't the hybrid's own, since the model takes the mass and permittivity that the study in r²SCAN used. HSE06 often makes so wide a gap too narrow, by a few tenths of an eV or, in the widest, by over 2 eV, so levels may lie further from one edge or both than is given, and one just inside the true gap may be missed."], "on DD-RSH-CAM": ["Our DFT code then relaxed the perfect cell and three of the defect's structures in DD-RSH-CAM, on the same lattice. The perfect cell's atoms hardly moved. The valence-band top and the gap of 3.34 eV are DD-RSH-CAM's by our DFT code for the crystal's own cell, whose atoms were relaxed likewise, but on a k-mesh and with its symmetry kept. That hardly changed the gap. DD-RSH-CAM's share of exact exchange falls from 100% at short range to 15% at long range, which is the inverse of the crystal's electronic permittivity, and is half way between at 0.3 Å.", "At each structure's end our DFT code searched for a lower electronic state, with the net spin free. The atoms were held in that search, so it can miss a state that is lower only once they have moved. For the states that count it found none more than 0.03 eV lower.", "With r²SCAN, VASP also relaxed the states that are stable or nearly so in a larger supercell, of 184 atoms whose images lie 13.0 Å apart, and corrected them likewise. That changed their energies by −0.01 eV at +1. DD-RSH-CAM wasn't run in that cell, and its energies at those charges are given the same changes. Any other charge takes the change of the nearest one that was repeated.", "As the Fermi level rises through the gap, the defect's charge goes from +1 to 0. (+1/0) is shallow: no deeper state of its electron was found, and a hydrogen-like model with a calculated band mass of 0.35 free-electron masses binds it by roughly 0.048 eV. No negative state was found to be stable in the gap (though the crossing (+1/−1) lies only 0.29 eV inside the conduction band).", "Counting from the valence-band top, the study from r²SCAN's energies, in HSE06's gap of 3.1 eV, has (+1/0) shallow, about 0.048 eV from the conduction-band bottom by a hydrogen-like model.", "At a charge of +1, it has 4 C at 1.93 Å, where Si had 4 C at 1.88 Å.", "In DD-RSH-CAM some of the charge is in a band at a charge of 0, so that state is left out.", "The defect's own relaxation in DD-RSH-CAM gained 0.00 eV at +1 and 0.03 eV at −1.", "These further numbers aren't settled. A state at a charge of 0 isn't counted, since some of the charge is in a band. If it is counted, then by DD-RSH-CAM's own states, at +1, 0 and −1, (+1/0) lies 0.12 eV below the conduction-band bottom. The energy of so spread an electron depends on the cell. At its one k-point, the perfect crystal's lowest empty level lies 0.41 eV above the conduction-band bottom, and the electron gains up to 0.27 eV by exchange with itself.", "A shallow level's depth isn't the hybrid's own, since the model takes the mass and permittivity that the study in r²SCAN used."]}, "run_times": ["HSE06 single point, with a search for lower states, in our DFT code (96 atoms): 147 s on 8 vCPUs (AMD EPYC).", "HSE06 relaxation, with a search for lower states, in our DFT code (96 atoms): 65 s on 8 vCPUs (AMD EPYC).", "HSE06 band edges of the host in our DFT code, 2 runs (8 atoms): 6 to 9 s each on 16 vCPUs (AMD EPYC).", "HSE06 relaxation of the host's own cell in our DFT code (8 atoms): 11 s on 8 vCPUs (AMD EPYC).", "HSE06 relaxation, with a search for lower states, in our DFT code, 3 runs (96 atoms): 14 to 21 s each on one H200.", "DD-RSH-CAM single point, with a search for lower states, in our DFT code (96 atoms): 237 s on 8 vCPUs (AMD EPYC).", "DD-RSH-CAM relaxation, with a search for lower states, in our DFT code (96 atoms): 75 s on 8 vCPUs (AMD EPYC).", "DD-RSH-CAM band edges of the host in our DFT code, 2 runs (8 atoms): 7 to 9 s each on 16 vCPUs (AMD EPYC).", "DD-RSH-CAM relaxation of the host's own cell in our DFT code (8 atoms): 19 s on 8 vCPUs (AMD EPYC).", "DD-RSH-CAM relaxation, with a search for lower states, in our DFT code, 3 runs (96 atoms): 18 to 29 s each on one H200.", "HSE06 single point of a reference in our DFT code, 2 runs (2 atoms): 7 to 54 s each on 8 vCPUs (AMD EPYC).", "r²SCAN single point, with a search for lower states, in our DFT code, 2 runs (96 atoms): 39 to 46 s each on 8 vCPUs (AMD EPYC).", "r²SCAN single point of a reference in our DFT code, 2 runs (2 atoms): 2 to 5 s each on 8 vCPUs (AMD EPYC)."]}